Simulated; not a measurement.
{"formula": "NdRu4P12", "space_group": "Im-3", "property": "Bader charges", "method": {"name": "r²SCAN, with Bader's analysis of the density", "program": "our DFT code", "known_error": "In our tests on ten compounds of lanthanides with 4f in the core, our DFT code's charge on the lanthanide was 0.03 to 0.08 e higher than VASP's, and no other element's differed by more."}, "notes": ["A Bader charge is not an oxidation state: in a salt it's usually smaller, and in an alloy it also counts how the atoms share the space.", "Our own script averages the atoms' charges, and gives any maximum of the density on a bond between two like atoms of a non-metal or metalloid to those atoms.", "Electrons between the atoms, as in an electride, count as an atom's unless the density has a maximum there.", "The remaining notes are on the crystal's structure and ground state.", "Nd is calculated as trivalent, with its 4f electrons held in the core, so their moment and levels are left out. Its PAW file is pslibrary's, regenerated with an added f projector that was set by agreement with VASP."], "structure": {"cell": {"a": 8.072}, "sites": [["Nd", "2a", 0, 0, 0], ["Ru", "8c", 0.25, 0.25, 0.25], ["P", "24g", 0, 0.1434, 0.3578]], "relaxed_in": "r²SCAN", "starting_structure": "a calculated one from the Materials Project"}, "values": {"mean_charges_e": {"Nd": 1.78, "Ru": 0.05, "P": -0.17}, "mean_basin_volumes_Å3": {"Nd": 17.9, "Ru": 15.0, "P": 15.4}}, "ground_state": {"method": "r²SCAN", "program": "our DFT code", "energy_above_hull_meV_per_atom": 16, "magnetic_order_without_4f_moments": "none"}, "run_times": {"this_property": ["Our DFT code, r²SCAN single point with Bader charges (17 atoms, 7×7×7 k-mesh): 47 s on 4 vCPUs (AMD EPYC)."]}}